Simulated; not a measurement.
{"title": "Infrared bands before and after a step. Ge₂H₆(g) → GeH₃* + GeH₃*, at neighbouring atoms of two dimers in one row (bare Si and bare Ge) on otherwise H-covered Si(001)-2×1", "sort": "dissociative adsorption", "process": "epitaxy on Si from the vapour, or its doping, pretreatment or contamination", "equation": "Ge₂H₆(g) → GeH₃* + GeH₃*", "surface": "H-covered Si(001)-2×1: rows of dimers, eight to a cell. Each dangling bond bears H, except at the reacting site. The site is neighbouring atoms of two dimers in one row (Si and Ge), which are bare. What it costs to uncover a site isn't counted. In the equation, * marks a group on the surface.", "molecules": ["digermane"], "series": [{"series": "dissociative adsorption, as the reaction changes (crystal: Si; face: (001)-2×1; cover of the other sites: H; at neighbouring atoms of two dimers in one row (bare Si and bare Ge))", "what_changes": "the reaction", "here": "Ge₂H₆(g) → GeH₃* + GeH₃*"}, {"series": "dissociative adsorption, as the site changes (reaction: Ge₂H₆(g) → GeH₃* + GeH₃*; crystal: Si; face: (001)-2×1; cover of the other sites: H; site's atoms: Si and Ge)", "what_changes": "the site", "here": "at neighbouring atoms of two dimers in one row (bare Si and bare Ge)"}, {"series": "dissociative adsorption, as the site's atoms change (reaction: Ge₂H₆(g) → GeH₃* + GeH₃*; crystal: Si; face: (001)-2×1; cover of the other sites: H; site: neighbouring atoms of two dimers in one row)", "what_changes": "the site's atoms", "here": "at neighbouring atoms of two dimers in one row (bare Si and bare Ge)"}], "method": {"structures": "The slab has 7 atomic layers, and was built at the bulk's r²SCAN+rVV10 lattice constants. Its lowest two layers are held, as is the underside's ending of H. The top's reconstruction and cover were chosen, and weren't tested against others. A learned potential (or in a few steps a rule) proposed the step's product, and r²SCAN+rVV10 in our DFT code relaxed it and the surface before the step. Lower forms may exist. The periodic cell is 15.37 by 15.37 Å at 90°, with about 10 Å of vacuum along z. For this record each method relaxed all but the 64 held atoms again, in that same cell, by our quasi-Newton optimiser on VASP's forces, to 0.015 eV/Å unless a doubt says otherwise.", "dft": "Plane-wave PAW DFT in VASP 6.6.1, with a cutoff of 520 eV, the single k-point (0.25, 0.25), Gaussian smearing of 0.02 eV, a dipole correction, and no spin unless a note says so. A value is r²SCAN+rVV10's unless it names another method.", "vibrations": "Each method's force constants are from central differences of its forces, at ±0.03 Å, or ±0.015 Å for an H on C, N, O, F or another H. Only the atoms whose positions are listed move: the added and the reacting groups, some other groups whose bond to H the step stretches, shortens or turns, and some of the atoms that hold them. The others are held in place, and atoms that a translation of the slab relates share their constants.", "bands": "A band gathers nearby modes with one assignment, and gives their summed intensity and their mean wavenumber, weighted by the intensities of r²SCAN+rVV10's modes. Another method's modes, and those with every moving H replaced by D, are matched by overlap, and left out where that is poor. Modes under 300 cm⁻¹ aren't given, nor the slab's own, nor most that are dark because like groups move out of phase. A band's coupling is the kinetic energy that the held neighbours would have as free masses, as a share of its own. It's stated from 4%, where the band is less sure, and the band is left out from 8%, or from 30% for a ligand's own motion. Some that are given still lie among the slab's own phonons, and would mix with them.", "assignments": "Our code makes the assignments, by each bond's share of the potential energy and the bends' kinetic energies. Shares are rough for bends, and for bonds in a ring or a bridge, so a name with a share under half is unsure too. “On” lists a group's bonded neighbours, and a dash says nothing of a bond's order. Symmetric and antisymmetric compare a bridge's bonds to like atoms, and otherwise the like bonds of the atom that is named first. A force constant is the Cartesian one between the bond's two atoms, along the bond, and not a valence one.", "intensities": "An intensity is the usual double-harmonic one, per mole of cells, for only the named directions of the field. The normal one is from the slope of the whole cell's dipole, so it includes the slab's screening, and is that for a field in the vacuum. That slope is found from the forces in fields of ±0.1 V/Å. The in-plane one sums both directions, from PBEsol's Born charges by perturbation theory, with no dipole correction. These are rough on so few k-points, and what their sum misses zero by is taken off the slab's own heavy atoms. ", "anharmonicity": "“With anharmonicity” is an estimate for stretches of H, which takes each bond as a Morse oscillator whose exponent is from DFT's forces at ±0.06 Å, with one exponent for all of a carbon's H. It's rough for hydrogen-bonded groups."}, "known_errors": ["Against 31 measured bands of groups on semiconductors, r²SCAN+rVV10's wavenumbers (with anharmonicity for stretches of H, and otherwise harmonic) are a median 0.6% off, or 12 cm⁻¹, with 12 too high. 30 are within 6%, and the worst is 7% off. Of 23 differences of 20 cm⁻¹ or more between like bands, 23 have the right sign, and their median error is 30%. That passed our marks, which were a median of 2.5%, nine in ten within 6%, four signs in five, and differences to 50%.", "Intensities weren't checked on surfaces. In 21 measured bands of 8 small gases, r²SCAN+rVV10's are a median 18% off, and lie between 0.7 and 1.6 times the measured ones, which are themselves unsure by 10 to 20%.", "On 10 structures, letting one more shell of atoms move moved the bands above 1200 cm⁻¹ by a median of under 0.1% (at most 0.9%), and moved or split the lower ones by a median 0.7% (at most 7.4%). The former's intensities of over 10 km/mol changed by a median of under 1% (at most 87%).", "On 10 structures, a cutoff of 800 eV with finer grids (or on a metal a finer k-mesh and semicore shells) moved the bands above 1200 cm⁻¹ by a median 0.4% (at most 0.9%), and moved or split the lower ones by a median 0.2% (at most 2.1%). The former's intensities of over 10 km/mol changed by a median 3% (at most 25%).", "Wavenumbers are unscaled, and are for this one structure at rest, with its periodic images moving in phase. Overtones, Fermi resonances, line widths, temperature, other conformers and sites, and coupling to groups that are held are all left out."], "after_the_step": {"moving_atoms": "Ge₃SiH₆", "modes_given": "16 of 30", "bands": [{"assignment": "antisymmetric Ge–H stretch of GeH₃ on Si", "at": "Ge159", "share_percent": 72, "mixed_with": "antisymmetric Ge–H stretch of GeH₃ on Ge (28%)", "modes": 2, "harmonic_per_cm": {"r²SCAN+rVV10": 2144, "rev-vdW-DF2": 2064, "PBEsol": 2081}, "with_anharmonicity_per_cm": 2067, "harmonic_with_D_per_cm": 1529, "normal_intensity_km_per_mol": {"r²SCAN+rVV10": 0.5, "rev-vdW-DF2": 0.3, "PBEsol": 0.8}, "in_plane_intensity_km_per_mol": {"PBEsol": 100}, "bond_Å": {"r²SCAN+rVV10": 1.529, "rev-vdW-DF2": 1.542, "PBEsol": 1.537}, "force_constant_eV_per_Å2": 15.7}, {"assignment": "antisymmetric Ge–H stretch of GeH₃ on Ge", "at": "Ge160", "share_percent": 71, "mixed_with": "antisymmetric Ge–H stretch of GeH₃ on Si (29%)", "modes": 2, "harmonic_per_cm": {"r²SCAN+rVV10": 2140, "rev-vdW-DF2": 2061, "PBEsol": 2079}, "range_per_cm": [2136, 2152], "by_field_per_cm": {"normal": 2152, "in_plane": 2140}, "with_anharmonicity_per_cm": 2063, "harmonic_with_D_per_cm": 1526, "normal_intensity_km_per_mol": {"r²SCAN+rVV10": 25, "rev-vdW-DF2": 24, "PBEsol": 17}, "in_plane_intensity_km_per_mol": {"PBEsol": 480}, "bond_Å": {"r²SCAN+rVV10": 1.529, "rev-vdW-DF2": 1.542, "PBEsol": 1.537}, "force_constant_eV_per_Å2": 15.8}, {"assignment": "symmetric Ge–H stretch of GeH₃ on Si", "at": "Ge159", "modes": 1, "harmonic_per_cm": {"r²SCAN+rVV10": 2124, "rev-vdW-DF2": 2039, "PBEsol": 2055}, "with_anharmonicity_per_cm": 2046, "harmonic_with_D_per_cm": 1506, "normal_intensity_km_per_mol": {"r²SCAN+rVV10": 29, "rev-vdW-DF2": 29, "PBEsol": 50}, "in_plane_intensity_km_per_mol": {"PBEsol": 79}, "bond_Å": {"r²SCAN+rVV10": 1.529, "rev-vdW-DF2": 1.542, "PBEsol": 1.537}, "force_constant_eV_per_Å2": 15.7}, {"assignment": "symmetric Ge–H stretch of GeH₃ on Ge", "at": "Ge160", "modes": 1, "harmonic_per_cm": {"r²SCAN+rVV10": 2121, "rev-vdW-DF2": 2036, "PBEsol": 2057}, "with_anharmonicity_per_cm": 2043, "harmonic_with_D_per_cm": 1503, "normal_intensity_km_per_mol": {"r²SCAN+rVV10": 25, "rev-vdW-DF2": 24, "PBEsol": 0.0}, "in_plane_intensity_km_per_mol": {"PBEsol": 5.7}, "bond_Å": {"r²SCAN+rVV10": 1.529, "rev-vdW-DF2": 1.542, "PBEsol": 1.537}, "force_constant_eV_per_Å2": 15.7}, {"assignment": "antisymmetric deformation of GeH₃ on Si", "at": "Ge159", "modes": 1, "harmonic_per_cm": {"r²SCAN+rVV10": 883, "rev-vdW-DF2": 852, "PBEsol": 844}, "harmonic_with_D_per_cm": 628, "normal_intensity_km_per_mol": {"r²SCAN+rVV10": 1.7, "rev-vdW-DF2": 1.4, "PBEsol": 2.4}, "in_plane_intensity_km_per_mol": {"PBEsol": 78}}, {"assignment": "antisymmetric deformation of GeH₃ on Ge", "at": "Ge160", "share_percent": 65, "mixed_with": "antisymmetric deformation of GeH₃ on Si (34%)", "modes": 3, "harmonic_per_cm": {"r²SCAN+rVV10": 870, "rev-vdW-DF2": 841, "PBEsol": 833}, "range_per_cm": [869, 878], "harmonic_with_D_per_cm": 618, "normal_intensity_km_per_mol": {"r²SCAN+rVV10": 2.8, "rev-vdW-DF2": 2.8, "PBEsol": 1.2}, "in_plane_intensity_km_per_mol": {"PBEsol": 130}}, {"assignment": "umbrella of GeH₃ on Si", "at": "Ge159", "share_percent": 57, "mixed_with": "umbrella of GeH₃ on Ge (43%)", "modes": 1, "harmonic_per_cm": {"r²SCAN+rVV10": 780, "rev-vdW-DF2": 754, "PBEsol": 743}, "harmonic_with_D_per_cm": 560, "normal_intensity_km_per_mol": {"r²SCAN+rVV10": 170, "rev-vdW-DF2": 160, "PBEsol": 140}, "in_plane_intensity_km_per_mol": {"PBEsol": 240}}, {"assignment": "umbrella of GeH₃ on Ge", "at": "Ge160", "share_percent": 56, "mixed_with": "umbrella of GeH₃ on Si (43%)", "modes": 1, "harmonic_per_cm": {"r²SCAN+rVV10": 762, "rev-vdW-DF2": 736, "PBEsol": 725}, "harmonic_with_D_per_cm": 547, "normal_intensity_km_per_mol": {"r²SCAN+rVV10": 1.4, "rev-vdW-DF2": 3.4, "PBEsol": 2.0}, "in_plane_intensity_km_per_mol": {"PBEsol": 12}}, {"assignment": "rock of GeH₃ on Si", "at": "Ge159", "share_percent": 62, "mixed_with": "rock of GeH₃ on Ge (21%); motion of the slab's own bonds (15%)", "modes": 2, "harmonic_per_cm": {"r²SCAN+rVV10": 469, "rev-vdW-DF2": 454, "PBEsol": 452}, "range_per_cm": [464, 476], "normal_intensity_km_per_mol": {"r²SCAN+rVV10": 0.4, "rev-vdW-DF2": 0.3, "PBEsol": 0.7}, "in_plane_intensity_km_per_mol": {"PBEsol": 3.9}}, {"assignment": "rock of GeH₃ on Ge", "at": "Ge160", "share_percent": 71, "mixed_with": "rock of GeH₃ on Si (23%)", "modes": 2, "harmonic_per_cm": {"r²SCAN+rVV10": 462, "rev-vdW-DF2": 445, "PBEsol": 441}, "range_per_cm": [451, 466], "harmonic_with_D_per_cm": 336, "normal_intensity_km_per_mol": {"r²SCAN+rVV10": 1.4, "rev-vdW-DF2": 1.5, "PBEsol": 0.7}, "in_plane_intensity_km_per_mol": {"PBEsol": 3.6}}], "strongest_left_out_for_their_coupling": ["Si–Ge stretch of GeH₃ on Si"], "agreement": "rev-vdW-DF2's wavenumbers lie a mean 3.6% below r²SCAN+rVV10's, and it agrees on the order of 6 of 6 pairs of bands 20 to 200 cm⁻¹ apart. PBEsol's wavenumbers lie a mean 3.8% below r²SCAN+rVV10's, and it agrees on the order of 6 of 6 pairs of bands 20 to 200 cm⁻¹ apart.", "positions_Å": "Si11 8.40 7.67 13.74; Ge15 8.38 11.54 13.79; Ge159 7.67 7.54 15.99; Ge160 7.32 11.65 15.97; H161 6.67 13.02 16.14; H162 6.22 10.59 16.05; H163 8.31 11.42 17.10; H164 8.17 6.22 16.59; H165 8.25 8.68 16.82; H166 6.15 7.57 16.10"}, "difference_spectrum": {"about": "r²SCAN+rVV10's harmonic spectrum of the moving groups alone, after the step less before, for a field along the normal, with Gaussian lines 20 cm⁻¹ wide at half height. These are its largest peaks above 950 cm⁻¹ that come from the bands given, each as the km/mol of one line of the same height. A band that only shifts makes a loss beside a gain, though one of the two can be too low or too weak to be listed. Gases aren't included. Nor are any groups that were held, whose intensities can change by as much or more, as an adsorbate screens or turns them.", "peaks": [{"per_cm": 2151, "gain": 26, "mostly": "antisymmetric Ge–H stretch of GeH₃ on Ge"}, {"per_cm": 2123, "gain": 53, "mostly": "symmetric Ge–H stretch of GeH₃ on Si"}]}, "notes": ["No bands were calculated before the step, where the reacting site has only bare atoms."], "run_times": ["r²SCAN+rVV10 relaxation in VASP, after a rough warm-up in PBEsol (166 atoms): 1,406 s on 32 vCPUs (AMD EPYC).", "r²SCAN+rVV10 force constants and dipole derivatives by finite differences in VASP, after a rough warm-up in PBEsol, 3 runs (166 atoms): 7,816 to 13,192 s each on 32 vCPUs (AMD EPYC).", "r²SCAN+rVV10 forces in two fields along the normal in VASP, after a rough warm-up in PBEsol (166 atoms): 1,904 s on 32 vCPUs (AMD EPYC).", "rev-vdW-DF2 relaxation in VASP, after a rough warm-up in PBEsol (166 atoms): 2,104 s on 16 vCPUs (AMD EPYC).", "rev-vdW-DF2 force constants and dipole derivatives by finite differences in VASP, after a rough warm-up in PBEsol, 2 runs (166 atoms): 11,688 to 15,125 s each on 16 vCPUs (AMD EPYC).", "rev-vdW-DF2 forces in two fields along the normal in VASP, after a rough warm-up in PBEsol (166 atoms): 1,415 s on 16 vCPUs (AMD EPYC).", "PBEsol relaxation in VASP, after a rough warm-up in PBEsol (166 atoms): 615 s on 16 vCPUs (Intel Xeon).", "PBEsol force constants and dipole derivatives by finite differences in VASP, after a rough warm-up in PBEsol, 2 runs (166 atoms): 6,411 to 7,854 s each on 16 vCPUs (AMD EPYC).", "PBEsol Born charges by perturbation theory in VASP, after a rough warm-up in PBEsol (166 atoms): 13,545 s on 16 vCPUs (AMD EPYC).", "PBEsol forces in two fields along the normal in VASP, after a rough warm-up in PBEsol (166 atoms): 906 s on 16 vCPUs (AMD EPYC)."]}